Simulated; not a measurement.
{"formula": "Sr3HfTi2O9", "space_group": "P-3m1", "property": "large polarons", "method": {"name": "r²SCAN, by Fröhlich's model and Feynman's solution of it, from the band masses, the Born charges and the vibrations at Γ", "program": "dft", "known_error": "In our tests on six simple semiconductors and halides, the electrons' coupling lay within 20% of the value that follows from measurements in five (listed by Devreese, arXiv:cond-mat/0004497) and was half of it in CuCl (whose measured phonon we took from memory), and holes, edges of d or f bands and compounds of Pb, Bi or Po weren't tested."}, "notes": ["Spin–orbit coupling is left out. Where an edge is made of the levels of Hf, other than s levels, it can change that carrier's mass severalfold, and the other values change with the mass.", "Masses are in electron masses, at the polar phonons' energy from each band edge, and α is the Fröhlich coupling. The model leaves out short-range forces, which can trap a carrier whatever its α.", "The remaining notes are on the crystal's structure and ground state.", "The gap in r²SCAN is typically 20 to 30% too narrow, by our tests."], "caution": "Some of these results are doubtful; see the notes after them.", "structure": {"cell": {"a": 5.619, "c": 6.899}, "sites": [["Sr", "1a", 0, 0, 0], ["Sr", "2d", "1/3", "2/3", 0.3245], ["Hf", "1b", 0, 0, 0.5], ["Ti", "2d", "1/3", "2/3", 0.8375], ["O", "3e", 0.5, 0, 0], ["O", "6i", 0.171, 0.829, 0.674]], "relaxed_in": "r²SCAN", "starting_structure": "a calculated one from the Alexandria database"}, "values": {"electron_frohlich_coupling": 2.42, "electron_polaron_binding_meV": 197, "electron_polaron_mass_m_e": 1.3, "hole_frohlich_coupling": 3.54, "hole_polaron_binding_meV": 293, "hole_polaron_mass_m_e": 4.3, "mean_longitudinal_polar_phonon_meV": 79}, "ground_state": {"method": "r²SCAN", "program": "dft", "energy_above_hull_meV_per_atom": 18, "magnetic_order": "none"}, "notes_on_the_results": {"notes": ["ε∞ is 5.01 and ε₀ is 253, and 1/ε∞ − 1/ε₀, as a mean over directions, is 0.196. The longitudinal polar modes that screen most lie between 54 and 96 meV.", "Electrons, at Γ: the conductivity mass is 0.80, and α uses ⟨√m⟩² = 0.86, over 3 bands. Summed over the polar modes, α is 2.42, and with a mean phonon of 79 meV the length √(ħ/2mω) is 7.5 Å. The polaron is bound by 197 meV, and its mass is 1.3. The bands' mixing, which is left out, would make the polaron heavier. By direction and band, the masses run from about 0.47 to 3.8 or more, so one mass stands for them only roughly.", "Holes, at A: the conductivity mass is 1.9, and α uses ⟨√m⟩² = 1.8, over 3 bands. Summed over the polar modes, α is 3.54, and with a mean phonon of 79 meV the length √(ħ/2mω) is 5.1 Å. The polaron is bound by 293 meV, and its mass is 4.3. The bands' mixing, which is left out, would make the polaron heavier. By direction and band, the masses run from about 0.86 to 8.1 or more, so one mass stands for them only roughly. So heavy a carrier, with so short a length, may really be a small polaron, which this model doesn't describe."]}, "run_times": {"this_property": ["r²SCAN DFPT Γ-point phonons, permittivity and Born charges with their ground state (15 atoms, 100 k-points, further k-points of its own for the field's response): 36 s on 16 vCPUs (AMD EPYC).", "r²SCAN single point with band energies, 2 runs (15 atoms, 4×4×4 k-mesh, bands at 56 k-points): 18 s each on 4 vCPUs (Intel Xeon).", "Together these used 12 vCPU-minutes."]}}